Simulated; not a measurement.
{"formula": "Ru5Pt7", "space_group": "Cm", "property": "plasma frequency and Fermi velocity", "method": {"name": "r²SCAN", "program": "The DFT code and BoltzTraP2 26.3.1", "known_error": "In our tests on 28 metals, its plasma frequencies missed the measured ones by 13% in the median and were mostly too high, most of all in the magnets Fe and FeSn, at 1.7 and 2.6 times the measured."}, "notes": ["BoltzTraP2 interpolated the bands from 6860 irreducible k-points. The sums over the Fermi surface are at 300 K, without spin–orbit coupling. The plasma frequency is Drude's, unscreened. All electrons are taken to have one mean free path λ, which isn't calculated. Correlations that make electrons heavier are left out."], "values": {"plasma_frequency_eV": 4.46, "rms_fermi_velocity_1e5_m_per_s": 3.51, "resistivity_times_mean_free_path_1e-16_ohm_m2": 9.5, "lowest_plasma_frequency_eV": 3.86, "highest_plasma_frequency_eV": 4.95, "resistivity_times_mean_free_path_along_best_axis_1e-16_ohm_m2": 7.72, "resistivity_times_mean_free_path_along_worst_axis_1e-16_ohm_m2": 12.1}, "structure": {"cell": {"a": 11.666, "b": 3.846, "c": 8.688, "beta": 116.53}, "sites": [["Ru", "2a", 0, 0, 0], ["Ru", "2a", 0.073, 0, 0.7544], ["Ru", "2a", 0.1794, 0, 0.5208], ["Ru", "2a", 0.4217, 0, 0.7542], ["Ru", "2a", 0.8334, 0, 0.5224], ["Pt", "2a", 0.2496, 0, 0.2616], ["Pt", "2a", 0.3378, 0, 0.0055], ["Pt", "2a", 0.5029, 0, 0.5163], ["Pt", "2a", 0.5886, 0, 0.267], ["Pt", "2a", 0.6619, 0, 0.0016], ["Pt", "2a", 0.7535, 0, 0.7595], ["Pt", "2a", 0.92, 0, 0.2636]], "relaxed_in": "r²SCAN", "starting_structure": "a calculated one from the Alexandria database"}, "ground_state": {"method": "r²SCAN", "program": "dft", "energy_above_hull_meV_per_atom": 13, "magnetic_order": "none"}, "notes_on_the_results": {"notes": ["The plasma frequency is 4.95 eV along b, 4.51 at 11° from c and 3.86 at 11° from the normal to the bc plane, with a root mean square of 4.46. On their own k-mesh, these sums have 0.90 states per eV and atom at the Fermi level.", "The resistivity times λ is 7.72 × 10⁻¹⁶ Ω m² along b, 9.65 at 14° from [10−1] and 12.1 at 4° from [101], with a harmonic mean of 9.50."]}, "run_times": {"this_property": ["r²SCAN single point with band energies, 18 runs (12 atoms, 240 k-points): from 16 s (bands at 124 k-points) to 88 s (bands at 857 k-points) on 16 vCPUs (AMD EPYC), summing to 18 min.", "BoltzTraP2, band interpolation and Boltzmann transport, 4 runs (12 atoms): from 4 s (12 bands, 124 irreducible k-points) to 25 s (12 bands, 2,378 irreducible k-points) on 4 vCPUs (AMD EPYC), summing to 40 s.", "BoltzTraP2, band interpolation and Boltzmann transport (12 atoms, 12 bands, 6,860 irreducible k-points): 1.9 min on 32 vCPUs (AMD EPYC).", "Together these used 5.9 vCPU-hours."]}}